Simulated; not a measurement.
{"formula": "Ca(HF)(AsF6)2", "space_group": "P2_1/c", "property": "Bader charges", "method": {"name": "r²SCAN, with Bader's analysis of the density", "program": "our DFT code", "known_error": "In our tests on over 100 crystals, our DFT code's and VASP's mean charges of an element differed by 0.01 e in the median, and by about 0.3 e at most, in perchlorates, where our DFT code's match a calculation with all the electrons."}, "notes": ["Sites are numbered by element in the order of the structure's list, and are given only where an element's atoms differ by 0.05 e or more.", "A Bader charge is not an oxidation state: in a salt it's usually smaller, and in an alloy it also counts how the atoms share the space.", "Our own script averages the atoms' charges, and gives any maximum of the density on a bond between two like atoms of a non-metal or metalloid to those atoms.", "The remaining notes are on the crystal's structure and ground state.", "The gap of a halide in r²SCAN is typically 25 to 35% too narrow, by our tests."], "caution": "The crystal's structure or ground state is in some doubt; see the notes after the results.", "structure": {"cell": {"a": 9.602, "b": 9.384, "c": 10.519, "beta": 102.79}, "sites": [["Ca", "4e", 0.2453, 0.1635, -0.0125], ["As", "4e", 0.0059, 0.6696, 0.3227], ["As", "4e", 0.4983, 0.6317, 0.7028], ["H", "4e", 0.3171, 0.0342, 0.4083], ["F", "4e", 0.0398, 0.2549, 0.042], ["F", "4e", 0.0387, 0.5803, 0.1924], ["F", "4e", 0.1058, 0.2084, 0.7808], ["F", "4e", 0.1084, 0.546, 0.4304], ["F", "4e", 0.1477, 0.0666, 0.1774], ["F", "4e", 0.1476, 0.7192, 0.8367], ["F", "4e", 0.2616, 0.082, 0.4577], ["F", "4e", 0.3565, 0.7612, 0.202], ["F", "4e", 0.3528, 0.0304, 0.8063], ["F", "4e", 0.3939, 0.5192, 0.5855], ["F", "4e", 0.3898, 0.2569, 0.1839], ["F", "4e", 0.463, 0.5269, 0.8273], ["F", "4e", 0.4597, 0.2323, 0.9256]], "relaxed_in": "r²SCAN", "starting_structure": "a measured one from the Crystallography Open Database"}, "values": {"mean_charges_e": {"Ca": 1.75, "As": 3.27, "H": 0.76, "F": -0.7}, "charges_of_unlike_sites_e": {"F1": -0.7, "F2": -0.66, "F3": -0.72, "F4": -0.72, "F5": -0.7, "F6": -0.66, "F7": -0.75, "F8": -0.65, "F9": -0.68, "F10": -0.72, "F11": -0.72, "F12": -0.69, "F13": -0.71}, "mean_basin_volumes_Å3": {"Ca": 11.4, "As": 5.0, "H": 1.5, "F": 14.8}}, "ground_state": {"method": "r²SCAN", "program": "our DFT code", "energy_above_hull_meV_per_atom": 1, "magnetic_order": "none"}, "notes_on_the_results": {"notes": ["The basins leave out 7% of the cell, where the density is under 0.001 electrons per bohr³.", "The remaining notes are on the crystal's structure and ground state.", "The crystal's relaxation moved far from the starting structure."]}, "run_times": {"this_property": ["Our DFT code, r²SCAN single point with Bader charges (68 atoms, 40 k-points): 53 s on 16 vCPUs (AMD EPYC)."]}}